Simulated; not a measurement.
{"subject": "A step of wet etching: the Si–O bond of Si(OH)₃–OSiF₃, attacked in water by water, with 3 further water molecules", "context": "The cluster is a free molecule that stands for one site of SiO₂, with no lattice to hold it. The etchant is met in rinses and every aqueous bath. Clusters and etchants are crossed systematically, so this needn't be a workable etch, and one step's rate isn't a film's etch rate.", "cluster_smiles": "O[Si:1](O)(O)[O:2][Si](F)(F)F", "etchant_smiles": "[OH2:3]", "numbered_atoms": "1 is the centre, 2 leaves it, and 3 or an atom like it attacks. Protons on N, O, S and halogens are free to move, so the names are of the starting forms.", "total_charge": 0, "method": {"search": "A learned potential (OrbMol-v2), with a correction for the solvent that we fitted to DFT, searched at random for the complexes, intermediates and saddles, with protons passing directly or by way of the other molecules. It kept only paths on which the named etchant breaks the named bond, though a water may bind the centre too, and which leave the cluster's other bonds whole. So an attack by another of the molecules, on another bond or on a capping group may be faster. Most of that search ran on a quicker network that we taught to copy the potential, which then refined the lowest. All structures are closed shells, so no path by way of radicals, or of the solid's own electrons and holes, was searched.", "structures_and_vibrations": "B3LYP-D4 in PySCF, in a C-PCM continuum of water with SMD's radii (but at least 2 Å for metals), then converged the lowest candidates, followed each saddle downhill to both its ends by relaxations in short steps, and gave the vibrations, by differences of its forces. Its basis is def2-SVP on H to F, and def2-TZVP on heavier atoms without the main groups' f functions, with diffuse functions on N, chalcogens and halogens. Every structure, vibration and energy here is from DFT or beyond. ", "energies": "Final energies are single points by PySCF, in the def2-TZVPD basis with density fitting, in SMD's continuum of water at 25 °C, with SMD18's radii for Br and I and at least 2 Å for each metal. Elements past Kr have def2's scalar-relativistic core potentials, and there is no other relativity, no spin–orbit coupling and no counterpoise correction. The second continuum is C-PCM, with 1.2 times the van der Waals radii (1.32 Å for H, and at least 2.4 Å for metals) and no surface tensions. The values in a vacuum are on the same structures. There most ions with two or more negative charges don't bind their last electrons, which only the basis holds in. CCSD(T) is a composite estimate of its basis limit in a vacuum, with ωB97M-V's solvation energy added: Hartree–Fock in quadruple zeta, MP2's correlation extrapolated from triple and quadruple zeta (both by PySCF), and Psi4's DLPNO-CCSD(T) less its local MP2 in triple zeta, with its normal cut-offs, but for a tight one on pairs and looser ones on triples. The bases are jun-cc-pV(n+d)Z for H, B to F and Al to Cl, cc-pwCVnZ for the d block, and aug-cc-pwCVnZ less its highest diffuse shell for the heavier p block, with core potentials from Cu on. The d block's outer cores and the heavier p block's d shells are correlated, and other cores are frozen. On 14 small reactions of ours, the local approximation was 0.014 eV (0.6% of their mean size) from canonical CCSD(T) on average, and at most 0.04 eV (3%), and bound every complex a little too weakly.", "charges_and_bond_orders": "Charges, Wiberg's bond orders (both in intrinsic atomic orbitals) and frontier levels are ωB97M-V's in SMD. Atoms are numbered by their lines in that point's own structure, and angles are in degrees.", "free_energies": "A free energy adds to each method's energy the zero-point and thermal terms of a rigid rotor and harmonic oscillator, with Grimme's free-rotor entropy for soft modes, at 1 mol/L. Each state is the lowest arrangement that was found for it, with no symmetry number or entropy of conformers, so values are for one bond. Changes of conformer and of hydrogen bonds, the moves of protons away from an intermediate's centre or within the reactants' and products' complexes, and a metal's uptake of water are all taken to be fast.", "barriers_and_rates": "The barrier is the largest rise in free energy along the path, from the separate reactants, their complex, or any intermediate that is reached before that rise's top. B3LYP-D4, with estimated thermal terms, judges which minima off the path are so reached. But where such a minimum seemed deep enough to raise the barrier, and its way in lay within about 30 kJ/mol of that top, ωB97M-V at 25 °C settles it for all methods. Every method's barrier is along the path that is lowest by ωB97M-V, which needn't be its own lowest. Rates are Eyring's, with no tunnelling or recrossing. The continuum is that of pure water at 25 °C at every temperature, which is a rough stand-in for a hot or concentrated bath, and its own entropy is counted in the energy. Bringing molecules together costs a gas's entropy here, so a barrier from the separate reactants probably grows too fast with temperature, by roughly 15 kJ/mol in 100 K, and these rates give no reliable activation energy."}, "known_errors": "These calculations missed their check against measurements, in every method. On 31 measured rates of molecules in water, ωB97M-V's barriers are 13 kJ/mol (17%) off on average, which is over a hundredfold in rate. It orders 49 of 53 clearly different pairs of molecules' rates rightly, but its differences are about as far off as the measured ones are large. Against 19 etch rates of Si, Ge and their compounds, each taken as one site's barrier, it's 27 kJ/mol (30%) off, and orders only 16 of 21 clear pairs rightly, so it doesn't predict selectivities. Its 22 activation energies are 30 kJ/mol (51%) too low on average. No molecule tested an oxidation, fluoride's attack on Si, or any bond of Si or Ge but Si–O, and nothing tested HfO₂, ZrO₂, a low-k film or any III–V compound but AlN. For Si–O bonds, ωB97M-V's barriers are 13 kJ/mol (19%) too high on average for four methylsiloxanes with H₃O⁺ and OH⁻, but 30 (30%) too low against six etch rates of silica. In our own tests, three new searches in place of the one, with an earlier and less thorough way of following them up, moved 102 barriers by 4 kJ/mol (6%) on average, 13 of them by over 10, and by at most 26. Converging and vibrating the structures again in a triple-zeta basis on every atom moved 21 smaller cases' barriers by 1.2 kJ/mol (1.4%) on average, and by at most 4. The forces leave out the grid's response. Adding it, on a finer grid, moved 34 structures' free energies by 0.3 kJ/mol on average (0.4% of a typical barrier), and by at most 3.", "separate_reactants": {"about": "The zero of every level is the cluster alone at 1 mol/L, and the etchant together with its waters at 13.8 mol/L, which is pure water's 55.3 shared among such clusters, each in the continuum.", "cluster": {"centre": "Si2", "centre's_charge": 1.99, "centre's_neighbours": [{"atoms": "Si2–O5", "group": "O(Si), which leaves", "length_ang": 1.644, "bond_order": 0.64, "charge": -1.03, "hydrogen_bonds_accepted": 0}, {"atoms": "Si2–O1", "group": "OH", "length_ang": 1.629, "bond_order": 0.77, "charge": -0.91, "hydrogen_bonds_accepted": 0, "angle_from_the_leaving_atom": 103}, {"atoms": "Si2–O3", "group": "OH", "length_ang": 1.623, "bond_order": 0.77, "charge": -0.91, "hydrogen_bonds_accepted": 0, "angle_from_the_leaving_atom": 111}, {"atoms": "Si2–O4", "group": "OH", "length_ang": 1.623, "bond_order": 0.77, "charge": -0.91, "hydrogen_bonds_accepted": 0, "angle_from_the_leaving_atom": 111}], "highest_filled_eV": -11.769, "lowest_empty_eV": 0.443, "imaginary_modes_counted_as_real_per_cm": ["36i"]}, "etchant_with_its_waters": {"molecules": "4 H₂O", "highest_filled_eV": -11.552}}, "mechanism": "associative: the centre takes a new group, and the bond breaks afterwards", "lowest_path_found": [{"point": "the reactants' complex", "molecules": "Si₂H₃O₄F₃ + 4 H₂O", "free_energy_at_25_C_kJ_per_mol": {"ωB97M-V": 7.9, "PBE0-D3(BJ)": 3.3, "r²SCAN-D4": 2.3, "LC-ωPBE-D3(BJ)": 7.5, "ωB97M-V in C-PCM": 12.7}, "energy_without_thermal_terms_by_ωB97M-V_kJ_per_mol": -46.9, "centre": "Si2", "centre's_charge": 1.96, "centre's_neighbours": [{"atoms": "Si2–O5", "group": "O(Si), which leaves", "length_ang": 1.664, "bond_order": 0.62, "charge": -1.02, "hydrogen_bonds_accepted": 0}, {"atoms": "Si2–O1", "group": "OH", "length_ang": 1.617, "bond_order": 0.8, "charge": -0.93, "hydrogen_bonds_accepted": 0, "angle_from_the_leaving_atom": 109}, {"atoms": "Si2–O3", "group": "OH", "length_ang": 1.637, "bond_order": 0.73, "charge": -0.91, "hydrogen_bonds_accepted": 1, "angle_from_the_leaving_atom": 106}, {"atoms": "Si2–O4", "group": "OH", "length_ang": 1.613, "bond_order": 0.81, "charge": -0.93, "hydrogen_bonds_accepted": 0, "angle_from_the_leaving_atom": 109}]}, {"point": "saddle 1", "what": "Between the two ends of its descents, Si2–O10 forms.", "unstable_mode_per_cm": "134i", "that_mode_mostly_changes": ["Si2–O10"], "free_energy_at_25_C_kJ_per_mol": {"ωB97M-V": 40.3, "PBE0-D3(BJ)": 44.3, "r²SCAN-D4": 39.0, "LC-ωPBE-D3(BJ)": 44.5, "ωB97M-V in C-PCM": 46.5}, "energy_without_thermal_terms_by_ωB97M-V_kJ_per_mol": -20.8, "centre": "Si2", "centre's_charge": 1.92, "centre's_neighbours": [{"atoms": "Si2–O5", "group": "O(Si), which leaves", "length_ang": 1.688, "bond_order": 0.59, "charge": -1.02, "hydrogen_bonds_accepted": 0}, {"atoms": "Si2–O1", "group": "OH", "length_ang": 1.639, "bond_order": 0.76, "charge": -0.91, "hydrogen_bonds_accepted": 0, "angle_from_the_leaving_atom": 102}, {"atoms": "Si2–O3", "group": "OH", "length_ang": 1.649, "bond_order": 0.73, "charge": -0.88, "hydrogen_bonds_accepted": 1, "angle_from_the_leaving_atom": 96}, {"atoms": "Si2–O4", "group": "OH", "length_ang": 1.649, "bond_order": 0.72, "charge": -0.89, "hydrogen_bonds_accepted": 1, "angle_from_the_leaving_atom": 97}, {"atoms": "Si2–O10", "group": "OH₂", "length_ang": 2.287, "bond_order": 0.21, "charge": -0.74, "hydrogen_bonds_accepted": 0, "angle_from_the_leaving_atom": 178}]}, {"point": "intermediate 1", "what": "an adduct", "molecules": "Si₂H₅O₅F₃ + 3 H₂O", "free_energy_at_25_C_kJ_per_mol": {"ωB97M-V": 29.5, "PBE0-D3(BJ)": 31.6, "r²SCAN-D4": 26.4, "LC-ωPBE-D3(BJ)": 30.2, "ωB97M-V in C-PCM": 32.8}, "energy_without_thermal_terms_by_ωB97M-V_kJ_per_mol": -27.2, "centre": "Si2", "centre's_charge": 1.89, "centre's_neighbours": [{"atoms": "Si2–O5", "group": "O(Si), which leaves", "length_ang": 1.768, "bond_order": 0.52, "charge": -1.04, "hydrogen_bonds_accepted": 0}, {"atoms": "Si2–O1", "group": "OH", "length_ang": 1.662, "bond_order": 0.72, "charge": -0.92, "hydrogen_bonds_accepted": 0, "angle_from_the_leaving_atom": 94}, {"atoms": "Si2–O3", "group": "OH", "length_ang": 1.665, "bond_order": 0.71, "charge": -0.91, "hydrogen_bonds_accepted": 0, "angle_from_the_leaving_atom": 91}, {"atoms": "Si2–O4", "group": "OH", "length_ang": 1.676, "bond_order": 0.68, "charge": -0.88, "hydrogen_bonds_accepted": 1, "angle_from_the_leaving_atom": 93}, {"atoms": "Si2–O11", "group": "OH₂", "length_ang": 1.879, "bond_order": 0.41, "charge": -0.72, "hydrogen_bonds_accepted": 0, "angle_from_the_leaving_atom": 179}]}, {"point": "saddle 2", "what": "Between the two ends of its descents, H24 moves from O3 to O13.", "unstable_mode_per_cm": "487i", "that_mode_mostly_changes": ["O3–H24", "O13–H24"], "free_energy_at_25_C_kJ_per_mol": {"ωB97M-V": 46.5, "PBE0-D3(BJ)": 42.3, "r²SCAN-D4": 34.5, "LC-ωPBE-D3(BJ)": 45.3, "ωB97M-V in C-PCM": 50.6}, "energy_without_thermal_terms_by_ωB97M-V_kJ_per_mol": -15.3, "note": "By ωB97M-V, with the thermal terms, it lies under a neighbouring minimum, and so is no barrier from that side.", "centre": "Si2", "centre's_charge": 1.89, "centre's_neighbours": [{"atoms": "Si2–O5", "group": "O(Si), which leaves", "length_ang": 1.792, "bond_order": 0.49, "charge": -1.04, "hydrogen_bonds_accepted": 0}, {"atoms": "Si2–O1", "group": "OH", "length_ang": 1.677, "bond_order": 0.68, "charge": -0.88, "hydrogen_bonds_accepted": 1, "angle_from_the_leaving_atom": 91}, {"atoms": "Si2–O3", "group": "OH", "length_ang": 1.814, "bond_order": 0.48, "charge": -0.79, "hydrogen_bonds_accepted": 1, "angle_from_the_leaving_atom": 178}, {"atoms": "Si2–O4", "group": "OH", "length_ang": 1.672, "bond_order": 0.71, "charge": -0.91, "hydrogen_bonds_accepted": 0, "angle_from_the_leaving_atom": 89}, {"atoms": "Si2–O10", "group": "OH", "length_ang": 1.683, "bond_order": 0.68, "charge": -0.88, "hydrogen_bonds_accepted": 1, "angle_from_the_leaving_atom": 91}], "other_changing_bonds": [{"atoms": "O3–H24", "length_ang": 1.243, "bond_order": 0.39}, {"atoms": "O13–H24", "length_ang": 1.178, "bond_order": 0.45}]}, {"point": "intermediate 2", "what": "an adduct", "molecules": "Si₂H₄O₅F₃⁻ + H₃O⁺ + 2 H₂O", "free_energy_at_25_C_kJ_per_mol": {"ωB97M-V": 52.9, "PBE0-D3(BJ)": 48.9, "r²SCAN-D4": 41.3, "LC-ωPBE-D3(BJ)": 52.4, "ωB97M-V in C-PCM": 58.2}, "energy_without_thermal_terms_by_ωB97M-V_kJ_per_mol": -14.7, "centre": "Si2", "centre's_charge": 1.88, "centre's_neighbours": [{"atoms": "Si2–O5", "group": "O(Si), which leaves", "length_ang": 1.812, "bond_order": 0.48, "charge": -1.04, "hydrogen_bonds_accepted": 0}, {"atoms": "Si2–O1", "group": "OH", "length_ang": 1.682, "bond_order": 0.67, "charge": -0.88, "hydrogen_bonds_accepted": 1, "angle_from_the_leaving_atom": 90}, {"atoms": "Si2–O3", "group": "OH", "length_ang": 1.779, "bond_order": 0.53, "charge": -0.84, "hydrogen_bonds_accepted": 1, "angle_from_the_leaving_atom": 178}, {"atoms": "Si2–O4", "group": "OH", "length_ang": 1.678, "bond_order": 0.7, "charge": -0.91, "hydrogen_bonds_accepted": 0, "angle_from_the_leaving_atom": 88}, {"atoms": "Si2–O10", "group": "OH", "length_ang": 1.688, "bond_order": 0.67, "charge": -0.88, "hydrogen_bonds_accepted": 1, "angle_from_the_leaving_atom": 90}]}, {"point": "saddle 3", "what": "Between the two ends of its descents, Si2–O5 breaks.", "unstable_mode_per_cm": "174i", "that_mode_mostly_changes": ["Si2–O5"], "free_energy_at_25_C_kJ_per_mol": {"ωB97M-V": 73.5, "PBE0-D3(BJ)": 73.1, "r²SCAN-D4": 64.8, "LC-ωPBE-D3(BJ)": 76.5, "ωB97M-V in C-PCM": 81.8}, "energy_without_thermal_terms_by_ωB97M-V_kJ_per_mol": 12.2, "centre": "Si2", "centre's_charge": 1.91, "centre's_neighbours": [{"atoms": "Si2–O5", "group": "O(Si), which leaves", "length_ang": 2.267, "bond_order": 0.21, "charge": -1.02, "hydrogen_bonds_accepted": 1}, {"atoms": "Si2–O1", "group": "OH", "length_ang": 1.655, "bond_order": 0.72, "charge": -0.9, "hydrogen_bonds_accepted": 0, "angle_from_the_leaving_atom": 79}, {"atoms": "Si2–O3", "group": "OH", "length_ang": 1.678, "bond_order": 0.69, "charge": -0.94, "hydrogen_bonds_accepted": 0, "angle_from_the_leaving_atom": 177}, {"atoms": "Si2–O4", "group": "OH", "length_ang": 1.659, "bond_order": 0.71, "charge": -0.89, "hydrogen_bonds_accepted": 1, "angle_from_the_leaving_atom": 80}, {"atoms": "Si2–O11", "group": "OH", "length_ang": 1.663, "bond_order": 0.7, "charge": -0.88, "hydrogen_bonds_accepted": 1, "angle_from_the_leaving_atom": 81}]}, {"point": "the products' complex", "molecules": "SiH₄O₄ + SiHOF₃ + 3 H₂O", "free_energy_at_25_C_kJ_per_mol": {"ωB97M-V": 23.0, "PBE0-D3(BJ)": 16.2, "r²SCAN-D4": 13.5, "LC-ωPBE-D3(BJ)": 23.4, "ωB97M-V in C-PCM": 27.5}, "energy_without_thermal_terms_by_ωB97M-V_kJ_per_mol": -31.9, "centre": "Si2", "centre's_charge": 1.95, "centre's_neighbours": [{"atoms": "Si2–O5", "group": "OH(Si), which leaves", "length_ang": 3.588, "bond_order": 0, "charge": -0.93, "hydrogen_bonds_accepted": 1}, {"atoms": "Si2–O1", "group": "OH", "length_ang": 1.619, "bond_order": 0.79, "charge": -0.94, "hydrogen_bonds_accepted": 0}, {"atoms": "Si2–O3", "group": "OH", "length_ang": 1.656, "bond_order": 0.7, "charge": -0.89, "hydrogen_bonds_accepted": 1}, {"atoms": "Si2–O4", "group": "OH", "length_ang": 1.632, "bond_order": 0.76, "charge": -0.93, "hydrogen_bonds_accepted": 0}, {"atoms": "Si2–O13", "group": "OH", "length_ang": 1.636, "bond_order": 0.75, "charge": -0.91, "hydrogen_bonds_accepted": 0}]}], "barrier": {"at_25_C_kJ_per_mol": {"ωB97M-V": 73.5, "PBE0-D3(BJ)": 73.1, "r²SCAN-D4": 64.8, "LC-ωPBE-D3(BJ)": 76.5, "ωB97M-V in C-PCM": 81.8}, "range_over_the_methods_kJ_per_mol": 17.0, "that_range_as_percent_of_ωB97M-V's_barrier": 23, "by_ωB97M-V_it_runs": "from the separate reactants to saddle 3", "its_parts_by_ωB97M-V_kJ_per_mol": {"energy_in_a_vacuum": 17.5, "the_continuum": -5.3, "zero_point_energy": 9.9, "thermal_enthalpy": -4.7, "minus_T_times_entropy": 56.1}, "the_same_rise_by_the_structures'_B3LYP-D4_kJ_per_mol": 67.7}, "rates": [{"celsius": 25, "barrier_by_ωB97M-V_kJ_per_mol": 73.5, "log10_of_the_rate_per_second_in_pure_water": {"ωB97M-V": -0.1, "PBE0-D3(BJ)": 0.0, "r²SCAN-D4": 1.4, "LC-ωPBE-D3(BJ)": -0.6, "ωB97M-V in C-PCM": -1.5}}, {"celsius": 80, "barrier_by_ωB97M-V_kJ_per_mol": 84.2, "log10_of_the_rate_per_second_in_pure_water": {"ωB97M-V": 0.4, "PBE0-D3(BJ)": 0.5, "r²SCAN-D4": 1.7, "LC-ωPBE-D3(BJ)": 0.0, "ωB97M-V in C-PCM": -0.8}}, {"celsius": 160, "barrier_by_ωB97M-V_kJ_per_mol": 99.8, "log10_of_the_rate_per_second_in_pure_water": {"ωB97M-V": 0.9, "PBE0-D3(BJ)": 1.0, "r²SCAN-D4": 2.0, "LC-ωPBE-D3(BJ)": 0.6, "ωB97M-V in C-PCM": -0.1}}], "another_path": {"mechanism": "associative: the centre takes a new group, and the bond breaks afterwards", "points": ["the reactants' complex", "saddle 1", "intermediate 1", {"point": "saddle 4", "what": "Between the two ends of its descents, Si2–O5 breaks and H23 moves from O13 to O12.", "unstable_mode_per_cm": "180i", "that_mode_mostly_changes": ["Si2–O5"], "free_energy_at_25_C_kJ_per_mol": {"ωB97M-V": 82.2, "PBE0-D3(BJ)": 81.9, "r²SCAN-D4": 75.7, "LC-ωPBE-D3(BJ)": 86.0, "ωB97M-V in C-PCM": 96.7}, "energy_without_thermal_terms_by_ωB97M-V_kJ_per_mol": 19.7, "centre": "Si2", "centre's_charge": 1.91, "centre's_neighbours": [{"atoms": "Si2–O5", "group": "O(Si), which leaves", "length_ang": 2.331, "bond_order": 0.2, "charge": -1.1, "hydrogen_bonds_accepted": 0}, {"atoms": "Si2–O1", "group": "OH", "length_ang": 1.637, "bond_order": 0.74, "charge": -0.91, "hydrogen_bonds_accepted": 0, "angle_from_the_leaving_atom": 83}, {"atoms": "Si2–O3", "group": "OH", "length_ang": 1.663, "bond_order": 0.7, "charge": -0.89, "hydrogen_bonds_accepted": 1, "angle_from_the_leaving_atom": 79}, {"atoms": "Si2–O4", "group": "OH", "length_ang": 1.643, "bond_order": 0.76, "charge": -0.91, "hydrogen_bonds_accepted": 0, "angle_from_the_leaving_atom": 80}, {"atoms": "Si2–O13", "group": "OH", "length_ang": 1.699, "bond_order": 0.62, "charge": -0.87, "hydrogen_bonds_accepted": 1, "angle_from_the_leaving_atom": 177}], "other_changing_bonds": [{"atoms": "O12–H23", "length_ang": 1.028, "bond_order": 0.65}, {"atoms": "O13–H23", "length_ang": 1.55, "bond_order": 0.17}]}, "the products' complex"], "barrier_at_25_C_kJ_per_mol": {"ωB97M-V": 82.2, "PBE0-D3(BJ)": 81.9, "r²SCAN-D4": 75.7, "LC-ωPBE-D3(BJ)": 86.0, "ωB97M-V in C-PCM": 96.7}}, "net_reaction": {"about": "That bond's reaction with the neutral reagent, between separate molecules in the continuum with no explicit water, each at 1 mol/L but for water, which is pure. Against eight measured equilibria, ωB97M-V's net reactions are 28 kJ/mol (109%) too favourable for the four in which HF replaces a borate's OH, and 6 (47%) off on average for the rest.", "smiles": "O + O[Si](O)(O)O[Si](F)(F)F >> O[Si](F)(F)F + O[Si](O)(O)O", "free_energy_at_25_C_kJ_per_mol": {"ωB97M-V": -0.7, "PBE0-D3(BJ)": -0.2, "r²SCAN-D4": -0.9, "LC-ωPBE-D3(BJ)": 1.0, "CCSD(T)": 1.4, "ωB97M-V in C-PCM": 0.6}, "energy_without_thermal_terms_by_ωB97M-V_kJ_per_mol": 16.5}, "starts_in_the_search": 9113, "series": ["Si(OH)₃ bound to another Si through O, in which what changes is the group that leaves", "Si(OH)₃–OSiF₃ with each etchant"], "structures_ang": {"the separate cluster": ["O -0.281 1.280 1.276", "Si -0.908 -0.029 0.536", "O -2.305 0.234 -0.246", "O -1.263 -1.268 1.523", "O 0.275 -0.456 -0.522", "Si 1.671 -0.263 -1.237", "F 1.926 1.240 -1.670", "F 1.758 -1.148 -2.545", "F 2.882 -0.685 -0.307", "H -0.795 1.749 1.951", "H -2.367 0.950 -0.896", "H -0.592 -1.604 2.136"], "the reactants' complex": ["O -2.508 0.141 -0.937", "Si -0.907 0.355 -1.005", "O -0.310 1.318 0.178", "O -0.537 0.959 -2.454", "O -0.165 -1.122 -0.814", "Si 0.959 -2.037 -0.194", "F 1.451 -1.535 1.227", "F 2.246 -2.124 -1.115", "F 0.441 -3.522 -0.003", "O 2.466 1.641 -0.152", "O -3.252 -0.704 1.492", "O -1.019 0.507 2.658", "O 2.104 1.090 -2.815", "H -2.873 -0.200 -0.072", "H -0.524 1.081 1.119", "H 0.435 1.022 -2.679", "H 1.518 1.566 0.094", "H 2.921 0.977 0.389", "H -3.206 -1.669 1.582", "H -2.502 -0.359 2.028", "H -1.217 1.206 3.303", "H -0.356 -0.056 3.090", "H 2.373 1.245 -1.875", "H 2.464 0.219 -3.043"], "saddle 1": ["O -1.781 2.097 1.032", "Si -0.682 0.974 0.565", "O -1.013 -0.603 0.916", "O 0.258 1.312 -0.747", "O 0.517 1.166 1.738", "Si 2.055 1.222 2.053", "F 2.599 2.710 2.162", "F 2.385 0.531 3.444", "F 2.961 0.497 0.969", "O -2.238 0.689 -1.087", "O -1.401 -1.456 -2.461", "O 1.067 -2.466 0.727", "O 1.267 -1.227 -1.764", "H -1.544 2.607 1.822", "H -1.726 -1.032 0.420", "H -0.206 1.506 -1.574", "H -3.161 0.602 -0.801", "H -2.036 -0.106 -1.657", "H -1.482 -1.419 -3.426", "H -0.427 -1.434 -2.278", "H 1.766 -2.310 1.380", "H 0.352 -1.833 0.956", "H 1.155 -0.301 -1.474", "H 1.315 -1.728 -0.916"], "intermediate 1": ["O 1.669 0.693 -0.914", "Si 0.045 0.520 -0.609", "O -0.957 1.834 -0.413", "O -0.556 -1.011 -0.285", "O -0.386 0.420 -2.321", "Si -1.253 1.264 -3.321", "F -1.155 0.664 -4.794", "F -0.813 2.789 -3.464", "F -2.811 1.297 -2.991", "O -1.383 0.127 2.951", "O 0.521 0.642 1.204", "O 2.488 -0.871 2.009", "O 1.051 -2.905 0.928", "H 1.895 0.673 -1.855", "H -0.943 2.278 0.447", "H -0.972 -1.432 -1.053", "H -1.782 0.930 3.321", "H -2.121 -0.348 2.536", "H 1.330 0.109 1.501", "H -0.211 0.454 1.867", "H 2.089 -1.711 1.661", "H 3.308 -0.747 1.505", "H 0.529 -3.393 1.582", "H 0.417 -2.275 0.508"], "saddle 2": ["O 0.062 -1.232 0.643", "Si -0.842 -0.079 -0.174", "O -0.535 1.033 1.226", "O -2.498 0.030 0.030", "O -1.115 -1.209 -1.538", "Si -2.377 -1.859 -2.205", "F -3.410 -0.830 -2.851", "F -3.247 -2.789 -1.247", "F -1.945 -2.809 -3.413", "O -0.055 1.003 -1.194", "O 2.460 1.932 -0.562", "O 2.150 -1.082 2.415", "O 1.737 1.477 1.934", "H 0.131 -2.067 0.158", "H -0.972 1.895 1.153", "H -2.808 0.528 0.800", "H 1.561 1.660 -0.872", "H -0.054 0.722 -2.121", "H 2.552 2.862 -0.819", "H 2.169 1.710 1.057", "H 1.409 -1.238 1.779", "H 2.929 -1.492 2.007", "H 2.075 0.565 2.183", "H 0.623 1.269 1.612"], "intermediate 2": ["O 0.035 -1.238 0.666", "Si -0.853 -0.065 -0.149", "O -0.574 1.026 1.228", "O -2.522 0.019 -0.002", "O -1.098 -1.210 -1.531", "Si -2.362 -1.853 -2.198", "F -3.390 -0.826 -2.857", "F -3.244 -2.779 -1.243", "F -1.934 -2.813 -3.401", "O -0.051 1.001 -1.184", "O 2.446 1.911 -0.529", "O 2.151 -1.044 2.374", "O 1.770 1.471 1.927", "H 0.099 -2.068 0.172", "H -1.005 1.889 1.138", "H -2.852 0.520 0.757", "H 1.548 1.643 -0.853", "H -0.047 0.701 -2.106", "H 2.548 2.842 -0.783", "H 2.180 1.704 1.024", "H 1.395 -1.221 1.757", "H 2.926 -1.453 1.959", "H 2.091 0.535 2.163", "H 0.742 1.309 1.671"], "saddle 3": ["O 2.237 1.271 -0.532", "Si 0.774 0.799 -1.145", "O 0.676 1.624 -2.603", "O 0.700 -0.760 -1.710", "O 0.786 -0.335 0.818", "Si 1.752 0.056 1.986", "F 3.292 -0.331 1.787", "F 1.761 1.601 2.404", "F 1.360 -0.692 3.352", "O -1.380 -1.550 1.013", "O -0.576 1.473 -0.447", "O -1.835 -1.985 -1.509", "O -2.503 0.740 1.359", "H 2.677 1.978 -1.027", "H 1.270 1.330 -3.309", "H 0.976 -1.412 -1.047", "H -0.421 -1.108 0.958", "H -1.614 -1.808 0.055", "H -1.809 -2.906 -1.812", "H -1.019 2.107 -1.033", "H -0.995 -1.582 -1.823", "H -1.960 -0.741 1.235", "H -2.356 1.111 2.243", "H -1.792 1.121 0.787"], "the products' complex": ["O 0.294 -1.542 1.236", "Si -0.274 -0.315 2.126", "O -1.816 -0.027 1.595", "O 0.651 1.027 2.046", "O 1.632 1.162 -0.532", "Si 2.751 0.117 -0.925", "F 2.223 -1.095 -1.811", "F 3.948 0.752 -1.757", "F 3.410 -0.507 0.376", "O -0.598 -2.088 -1.211", "O -2.225 0.126 -1.128", "O -0.310 1.823 -1.963", "O -0.252 -0.671 3.723", "H -0.049 -1.745 0.319", "H -2.326 0.665 2.045", "H 1.026 1.230 1.162", "H -1.084 1.265 -1.681", "H -1.227 -1.343 -1.356", "H -3.154 0.186 -1.398", "H 0.138 -1.921 -1.820", "H -0.573 2.743 -1.803", "H 0.829 1.455 -1.140", "H -0.793 -1.409 4.039", "H -2.218 0.113 -0.142"], "saddle 4": ["O -0.545 1.182 0.005", "Si 0.606 0.601 -1.005", "O 1.611 -0.573 -0.390", "O 1.208 1.628 -2.137", "O 2.025 1.895 0.317", "Si 1.480 2.606 1.586", "F 0.819 1.663 2.710", "F 0.385 3.762 1.355", "F 2.621 3.383 2.421", "O -2.761 -0.399 0.737", "O 0.456 -2.910 0.501", "O -1.637 -2.217 -0.765", "O -0.345 -0.385 -2.011", "H -1.344 0.644 0.193", "H 2.258 -0.180 0.220", "H 1.831 2.259 -1.740", "H -3.652 -0.105 0.486", "H -2.795 -0.539 1.698", "H 0.992 -2.129 0.214", "H 0.909 -3.689 0.139", "H -2.172 -1.640 -0.130", "H -0.851 -2.615 -0.218", "H -1.171 -1.529 -1.370", "H 0.075 -0.714 -2.820"]}, "run_times": ["search by a learned potential (OrbMol-v2) plus a model of solvation (24 atoms): 686 s on 32 vCPUs (AMD EPYC).", "convergence of saddles, with the descents to their ends, by B3LYP-D4 in C-PCM water, in PySCF, 4 runs (24 atoms): 709 to 1,009 s each on 8 vCPUs (AMD EPYC, Intel Xeon).", "relaxation of the lowest candidates by B3LYP-D4 in C-PCM water, in PySCF, 4 runs (24 atoms): 380 to 754 s each on 8 vCPUs (AMD EPYC).", "vibrations by B3LYP-D4 in C-PCM water, in PySCF, 9 runs (12 to 24 atoms): 113 to 1,065 s each on 16 vCPUs (AMD EPYC, Intel Xeon).", "search by a learned potential (OrbMol-v2) plus a model of solvation, 2 runs (12 atoms): 83 to 287 s each on 16 vCPUs (AMD EPYC, Intel Xeon).", "relaxation of the lowest candidates by B3LYP-D4 in C-PCM water, in PySCF, 5 runs (3 to 12 atoms): 16 to 435 s each on 4 vCPUs (AMD EPYC).", "vibrations by B3LYP-D4 in C-PCM water, in PySCF, 4 runs (3 to 12 atoms): 7 to 235 s each on 4 vCPUs (AMD EPYC, Intel Xeon).", "search by a learned potential (OrbMol-v2) plus a model of solvation, 3 runs (3 to 9 atoms): 10 to 208 s each on 4 vCPUs (AMD EPYC).", "def2-TZVPD single points in PySCF, in four functionals in SMD water, and in ωB97M-V also in C-PCM and a vacuum, 13 runs (3 to 24 atoms): 18 to 1,345 s each on 4 vCPUs (AMD EPYC, Intel Xeon)."]}